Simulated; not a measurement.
{"formula": "CaMg4Sn3", "space_group": "P4/mmm", "property": "Bader charges", "method": {"name": "r²SCAN, with Bader's analysis of the density", "program": "our DFT code", "known_error": "In our tests on over 100 crystals, our DFT code's and VASP's mean charges of an element differed by 0.01 e in the median, and by about 0.3 e at most, in perchlorates, where our DFT code's match a calculation with all the electrons."}, "notes": ["Sites are numbered by element in the order of the structure's list, and are given only where an element's atoms differ by 0.05 e or more.", "A Bader charge is not an oxidation state: in a salt it's usually smaller, and in an alloy it also counts how the atoms share the space.", "Our own script averages the atoms' charges, and gives any maximum of the density on a bond between two like atoms of a non-metal or metalloid to those atoms.", "Electrons between the atoms, as in an electride, count as an atom's unless the density has a maximum there.", "The values leave out spin–orbit coupling."], "values": {"mean_charges_e": {"Ca": 1.44, "Mg": 1.5, "Sn": -2.48}, "charges_of_unlike_sites_e": {"Sn1": -2.99, "Sn2": -2.22}, "mean_basin_volumes_Å3": {"Ca": 17.5, "Mg": 8.0, "Sn": 54.3}}, "structure": {"cell": {"a": 4.726, "c": 9.508}, "sites": [["Ca", "1a", 0, 0, 0], ["Mg", "4i", 0, 0.5, 0.3193], ["Sn", "1b", 0, 0, 0.5], ["Sn", "2h", 0.5, 0.5, 0.1481]], "relaxed_in": "r²SCAN", "starting_structure": "a calculated one from the Open Quantum Materials Database"}, "ground_state": {"method": "r²SCAN", "program": "our DFT code", "energy_above_hull_meV_per_atom": 47, "magnetic_order": "none"}, "run_times": {"this_property": ["Our DFT code, r²SCAN single point with Bader charges (8 atoms, 432 k-points): 17 s on 4 vCPUs (AMD EPYC)."]}}